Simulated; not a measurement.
{"formula": "NiInTiS3", "space_group": "P2_1/m", "property": "magnetic ground state among collinear orders", "method": {"name": "r²SCAN", "program": "dft", "known_error": "On metals of V to Ni other than oxides and halides in our tests, it told rightly whether a magnet has a net moment or is an antiferromagnet in 82 of 96, made strong magnets' net moments 14% too large on average, and gave moments to 13 of 22 that have no magnetic order. Its competing phases and elements may have used any of our builds. Put on one zero, their energies agreed within 0.13 meV per atom in nine of ten, but about one magnetic run in fifty ended in another state."}, "notes": ["The moments are spins alone, and a site's is that within a sphere whose radius is about 0.4 of its atom's shortest bond.", "A label such as S3 counts that element's sites, in the structure's order.", "Plain r²SCAN's moments in the antiferromagnetic metals that we tested were about right where the measured ones are large, but 1 to 2 μB too high where those are about 2 μB or less. Plain r²SCAN also gives moments, small or large, to many metals that have no magnetic order.", "Without a U, r²SCAN can turn an insulating sulfide or selenide with moments into a metal, as r²SCAN did GaV₄S₈ in our tests, though most such metals had no gap in HSE06 either."], "caution": "Some of these results are doubtful; see the notes after them.", "values": {"magnetic_order": "antiferromagnetic", "kind_of_order_is_decided_in_this_method": false, "net_moment_μB_per_formula_unit": 0.0, "site_moments_μB": {"Ni": [0.33, -0.33], "Ti": [0.03, -0.03], "S3": [0.05, -0.05]}, "list_of_orders": [{"order": "spins opposed in all of the Ni–Ni pairs at 7.80 Å and none at 7.85 Å", "energy_meV_per_magnetic_atom": -1.1}, {"order": "the ground state's order (spins opposed in none of the Ni–Ni pairs at 7.80 Å and all at 7.85 Å)", "energy_meV_per_magnetic_atom": -0.9}, {"order": "parallel spins", "energy_meV_per_magnetic_atom": 0}, {"order": "spins opposed in all of the Ni–Ni pairs at 7.80 Å and all at 7.85 Å", "energy_meV_per_magnetic_atom": 0.6}]}, "structure": {"cell": {"a": 8.193, "b": 3.529, "c": 8.726, "beta": 112.16}, "sites": [["Ni", "2e", 0.0866, 0.25, 0.099], ["In", "2e", 0.2374, 0.25, 0.7374], ["Ti", "2e", 0.6947, 0.25, 0.6665], ["S", "2e", 0.1162, 0.25, 0.3644], ["S", "2e", 0.5313, 0.25, 0.3555], ["S", "2e", 0.7865, 0.25, 0.9608]], "relaxed_in": "r²SCAN", "starting_structure": "a calculated one from the Alexandria database"}, "ground_state": {"method": "r²SCAN", "program": "dft", "energy_above_hull_meV_per_atom": 85}, "notes_on_the_results": {"notes": ["By their coarse meshes of k-points, the list's energies can be several meV off.", "The magnetic order is undecided, since the lowest states are too close to rank with confidence. One of them has a net moment of 0.4 μB per formula unit, and the values are for another. Spins are parallel out to 7.80 Å, and opposed in all of the Ni–Ni pairs at 7.85 Å and in all at 7.89 Å. The spins form (001) layers 1.6 to 6.5 Å apart, two up and two down. DFT often gives a metal weak moments that the real one lacks, so this one's may not be real.", "This is the lowest state found from ten collinear starts. The list's distances and energies, per Ni, are from rougher runs with fewer k-points, on the structure relaxed from parallel spins. With the two compared states relaxed and with the full k-points, this state lies 0.5 meV per Ni below parallel spins. The order that is lowest in the list has no final run to set against this one, so the pattern of the opposed spins is in doubt. The list leaves out the state without moments, which lies at +4.3."]}}